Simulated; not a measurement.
{"property": "how strain changes a hop's barrier", "host": "polar Hf0.5Zr0.5O2 with its cations ordered", "formula": "HfZrO4", "defect": "an interstitial N", "symbol": "N_i", "method": "Plane-wave PAW DFT, in a supercell of 144 sites with one k-point away from Γ, Gaussian smearing of 0.01 eV and no symmetry, at 0 K and without vibrations, dispersion or spin–orbit coupling. The starts are the lowest form and the highest saddle of the lowest path for long-range travel that a search with elastic bands had found in r²SCAN, without strain and with an older build. r²SCAN relaxed the atoms to 0.005 eV/Å without strain, and to 0.01 at each strain of the series. The saddle, to twice those forces, came from a minimum-mode search that tested its curvature and order once but not its ends, and was mostly followed by relaxations across that mode and our own Newton steps along it. HSE06 and PBEsol each moved the atoms again, without strain. Each method has its own lattice and elastic constants, and its cutoff's middle is 570 eV in r²SCAN, 510 eV in HSE06 and 510 eV in PBEsol. Each relaxed cell was searched for lower electronic states. A strained one starts from the unstrained structure and magnetic order, so another form may come lower under strain. Dipoles come from the stress less the perfect supercell's, averaged over the defect's own symmetry. Charged formation energies have Kumagai and Oba's correction, with r²SCAN's static permittivity and its slope in the strain. Their dipoles take the band edge's own slope, in place of the program's estimated offset. A barrier is a plain difference of energies.", "known_error": "This kind missed its check against measurements. The main methods missed five measured migration volumes, all small, by 93% of their mean size on average. Only one was in a host with a gap, germanium, where r²SCAN has the right sign but over twice the size. No saddle's anisotropy was checked. A migration volume can depend on the supercell's size, mostly in oxides and Ge. In r²SCAN a larger supercell changed 13 of 77 migration volumes by over 10% and 0.5 Å³, with a median of 19% among those. Ten of them were among the 32 in oxides, and two among the five in Ge.", "definitions": "Strain and stress are positive in tension. The conventional cell's a lies along x and its b in the plane of x and y, and tensors are listed as xx, yy, zz, yz, xz and xy. The elastic dipole is minus the formation energy's slope in the strain, with the atoms' chemical potentials fixed. The relaxation volume is that energy's slope in the pressure, where 1 Å³ is 6.24 meV/GPa. It's the crystal's change of volume at a fixed number of sites. An atom's listed neighbours are only its nearest, and may leave out bonds that are over about a tenth longer. A charged defect's values depend on where its electrons go, and have the Fermi level tied to the valence band's top unless they name the conduction band. Where a strain splits either edge, dipoles and slopes take its mean. The barrier is the saddle's energy over the lowest form's, which needn't lie beside it, and leaves out the defect's formation. The migration dipole is the saddle's less the mean over the lowest form's orientations, and a positive migration volume means that pressure raises the barrier. Under biaxial strain the crystal is a film on the named plane with a free face, and under uniaxial stress a bar along the named direction with free sides, both by linear elasticity.", "notes": ["In its lowest form the added N has taken a site of O, and the lattice nearby has made room for the O that it ousted.", "Another saddle on the path lay within 0.15 eV of this one, and could become the highest under strain.", "Another form lay within 0.15 eV of the lowest, and could fall below it under strain.", "Another path's top lay within 0.15 eV of this saddle, and could come lower under strain.", "This charge needn't be the stable one at a given Fermi level.", "Without strain, one such path runs only along one line, or any equivalent one, and the search found none as low that spreads further.", "At a biaxial strain of -2% in r²SCAN, the lowest form may have changed its form, as an atom moved 0.56 Å and its energy is 30 meV lower than the stresses account for."], "host_crystal": {"space_group": "Pc", "a_b_c_Å": {"r²SCAN": [5.265, 5.051, 5.078], "HSE06": [5.256, 5.046, 5.072], "PBEsol": [5.242, 5.034, 5.056]}, "β_in_r²SCAN_degrees": 90.2, "volume_per_atom_Å3": {"r²SCAN": 11.25, "HSE06": 11.21, "PBEsol": 11.12}, "bulk_modulus_GPa": {"r²SCAN": 214, "HSE06": 215, "PBEsol": 215}, "elastic_constants_in_r²SCAN_GPa": {"C11": 374, "C12": 143, "C13": 108, "C15": -1, "C22": 404, "C23": 130, "C25": 3, "C33": 395, "C35": 2, "C44": 92, "C46": -2, "C55": 89, "C66": 130}, "band_gap_eV": {"r²SCAN": 4.47, "HSE06": 5.63, "PBEsol": 3.93}, "gap_under_pressure_meV_per_GPa": {"r²SCAN": 13.0, "HSE06": 10.9, "PBEsol": 14.0}}, "lowest_form": {"charge": -3, "net_spin_μB": 0, "structure_in_r²SCAN": {"point_group_within_0.1_Å": "1", "in_words": "One N has 2 Zr at 2.10 to 2.19 Å and 2 Hf at 2.11 to 2.15 Å, and lies on a site of O, which in the perfect crystal has 4 neighbours at a mean 2.19 Å. One O lies between the sites, with 2 Zr at 2.06 to 2.10 Å, 1 Hf at 2.09 Å and 4 O at 2.32 to 2.45 Å. One O lies between the sites, with 2 Hf at 2.07 to 2.18 Å, 1 Zr at 2.09 Å and 3 O at 2.32 to 2.41 Å. A site of O, which in the perfect crystal has 3 neighbours at a mean 2.11 Å, is empty, with 1 Zr at 1.90 Å, 1 Zr at 2.10 Å and 1 Hf at 2.19 Å from its middle. The host's other largest moves are O by 0.46 Å, O by 0.42 Å and O by 0.31 Å.", "nearest_atoms_Å": ["O -0.47 -0.09 1.26", "O 0.08 -1.12 -0.75", "N 0.55 1.73 -0.55", "Zr -0.94 -2.04 0.83", "Hf -0.60 0.48 -1.87", "Hf -0.64 0.45 3.27", "Zr 1.50 0.48 0.84", "Hf 1.93 2.76 -1.75", "Hf 1.80 -2.10 -1.66", "Zr -0.97 2.71 0.70", "O 1.08 -0.56 -2.81", "O -1.54 -1.38 2.96", "O 0.68 -3.44 -0.52", "O 1.26 -0.40 2.97", "O 0.45 2.02 2.11"]}, "Bader_charges_and_volumes_in_r²SCAN": "N -1.73 e and 12.8 Å³; O -1.29 e and 10.2 Å³; O -1.32 e and 10.8 Å³; the perfect host's Hf +2.73 e and 9.8 Å³; the perfect host's O -1.36 e and 12.0 Å³; the perfect host's Zr +2.70 e and 9.9 Å³", "elastic_dipole_eV": {"r²SCAN": [3.1, 14.2, 24.5, -3.7, 1.2, 1.7], "HSE06": [3.7, 15.0, 24.2, -3.5, 1.2, 1.7], "PBEsol": [3.3, 13.3, 22.9, -4.0, 0.8, 0.8]}, "relaxation_volume_Å3": {"r²SCAN": 10.3, "HSE06": 10.3, "PBEsol": 10.0}, "relaxation_volume_with_the_Fermi_level_at_the_conduction_band_Å3": {"r²SCAN": 4.0, "HSE06": 5.0, "PBEsol": 3.3}}, "saddle": {"charge": -3, "net_spin_μB": 0, "structure_in_r²SCAN": {"point_group_within_0.1_Å": "1", "in_words": "One N lies between the sites, with 2 Zr at 2.00 to 2.01 Å and 1 Hf at 2.11 Å. One O lies between the sites, with 2 Hf at 2.05 to 2.06 Å, 1 Zr at 2.13 Å, 1 O at 2.36 Å and 1 N at 2.42 Å. One O lies between the sites, with 2 Hf at 2.03 to 2.04 Å and 1 Zr at 2.33 Å. A site of O, which in the perfect crystal has 3 neighbours at a mean 2.11 Å, is empty, with 2 Hf at 1.95 to 2.07 Å and 1 Zr at 2.09 Å from its middle. A site of O, which in the perfect crystal has 3 neighbours at a mean 2.11 Å, is empty, with 2 Hf at 2.10 to 2.20 Å and 1 Zr at 2.22 Å from its middle. The host's other largest moves are O by 0.85 Å, O by 0.64 Å, O by 0.50 Å and O by 0.46 Å.", "nearest_atoms_Å": ["O 1.47 0.62 0.93", "N 0.25 0.12 -1.10", "O -1.40 -0.60 0.75", "Hf 1.97 -1.32 0.50", "Zr 1.58 1.22 -2.10", "Zr -0.66 -1.33 -2.14", "Hf -3.23 -1.45 0.55", "Hf -0.47 1.21 0.57", "Zr 1.68 1.25 2.96", "Zr -1.02 -1.35 2.93", "O 2.50 -0.62 2.65", "O -2.97 -0.60 2.63", "O 0.25 -0.08 -3.54", "O -0.27 0.53 2.80"]}, "Bader_charges_and_volumes_in_r²SCAN": "N -1.63 e and 12.9 Å³; O -1.31 e and 10.5 Å³; O -1.35 e and 12.0 Å³", "elastic_dipole_eV": {"r²SCAN": [-5.6, 9.0, 25.6, -4.6, -2.8, 2.4], "HSE06": [-5.8, 9.4, 25.2, -4.8, -2.6, 2.3], "PBEsol": [-3.8, 9.1, 24.1, -4.3, -2.7, 2.3]}, "relaxation_volume_Å3": {"r²SCAN": 7.1, "HSE06": 6.8, "PBEsol": 7.7}, "relaxation_volume_with_the_Fermi_level_at_the_conduction_band_Å3": {"r²SCAN": 0.9, "HSE06": 1.5, "PBEsol": 0.9}}, "hop": {"largest_moves_between_its_ends": "N by (1.3, -0.7, 0.6) Å, O by (-0.2, 0.3, -0.8) Å and O by (0.3, 0.4, 0.7) Å", "barrier_eV": {"r²SCAN": 1.27, "HSE06": 1.29, "PBEsol": 1.15}, "migration_dipole_eV": {"r²SCAN": [-8.6, -5.1, 1.2, -4.6, -3.9, 2.4], "HSE06": [-9.4, -5.5, 1.1, -4.8, -3.8, 2.3], "PBEsol": [-7.0, -4.1, 1.3, -4.3, -3.5, 2.3]}, "migration_volume_Å3": {"r²SCAN": -3.1, "HSE06": -3.5, "PBEsol": -2.3}, "slopes_of_the_barrier": {"meV_per_%_of_biaxial_strain": {"(0 0 1)": {"r²SCAN": 145, "HSE06": 155, "PBEsol": 121}}, "meV_per_%_of_strain_under_uniaxial_stress": {"[1 0 0]": {"r²SCAN": 74, "HSE06": 80, "PBEsol": 60}}}, "classical_rates_with_an_assumed_prefactor_of_1e13_per_s": {"at_400_°C": {"log10_of_hops_per_s": {"r²SCAN": 3.5, "HSE06": 3.3, "PBEsol": 4.4}, "factor_at_1_GPa_of_pressure": {"r²SCAN": 1.4, "HSE06": 1.5, "PBEsol": 1.3}, "range_of_the_methods_in_decades": 1.1}}}, "agreement_of_the_methods": "Each of the defect's volumes and slopes has 3 methods. Of the 7 that aren't close to zero, they agree on every sign, and their range is a median 25% of the largest size.", "series_in_r²SCAN": {"hydrostatic_pressure": {"volume_change_%": [-1.5, 0.0, 1.5], "pressure_GPa": [3.35, 0.0, -3.07], "lowest_form": {"mean_distance_from_N_to_its_2_nearest_Zr_Å": [2.129, 2.141, 2.154]}, "saddle": {"mean_distance_from_N_to_its_2_nearest_Zr_Å": [1.999, 2.004, 2.008]}, "barrier_eV": [1.207, 1.267, 1.332]}, "biaxial_strain_on_(0 0 1)": {"strain_%": [-2.0, -1.0, 0.0, 1.0, 2.0], "stress_GPa": [-10.07, -4.84, 0.0, 4.34, 8.03], "volume_change_per_unit_strain": 1.4, "lowest_form": {"mean_distance_from_N_to_its_2_nearest_Zr_Å": [2.113, 2.13, 2.141, 2.153, 2.167]}, "saddle": {"mean_distance_from_N_to_its_2_nearest_Zr_Å": [1.995, 2.001, 2.004, 2.006, 2.008]}, "barrier_eV": [1.028, 1.122, 1.267, 1.422, 1.609]}, "uniaxial_stress_along_[1 0 0]": {"strain_%": [-1.0, 0.0, 1.0], "stress_GPa": [-3.23, 0.0, 3.01], "volume_change_per_unit_strain": 0.53, "lowest_form": {"mean_distance_from_N_to_its_2_nearest_Zr_Å": [2.137, 2.141, 2.146]}, "saddle": {"mean_distance_from_N_to_its_2_nearest_Zr_Å": [2.003, 2.004, 2.005]}, "barrier_eV": [1.195, 1.267, 1.347]}}, "run_times": ["r²SCAN relaxation and search for lower states of the perfect supercell, in the DFT code (144 atoms): 185 s on 8 vCPUs (AMD EPYC).", "r²SCAN relaxation and search for lower states, in the DFT code, 2 runs (145 atoms): 203 to 304 s each on 8 vCPUs (AMD EPYC).", "r²SCAN relaxations and searches for lower states under strain of the perfect supercell, in the DFT code, 3 runs (144 atoms): 378 to 863 s each on 8 vCPUs (AMD EPYC).", "r²SCAN relaxations and searches for lower states under strain, in the DFT code (145 atoms): 1,557 s on 8 vCPUs (AMD EPYC).", "r²SCAN saddle search and search for lower states, in the DFT code (145 atoms): 676 s on 8 vCPUs (AMD EPYC).", "r²SCAN saddle searches and searches for lower states under strain, in the DFT code (145 atoms): 2,253 s on 8 vCPUs (AMD EPYC).", "HSE06 relaxation and search for lower states of the perfect supercell, in the DFT code (144 atoms): 38 s on one H100.", "HSE06 relaxation and search for lower states, in the DFT code (145 atoms): 40 s on one H100.", "HSE06 saddle search and search for lower states, in the DFT code (145 atoms): 42 s on one H200.", "PBEsol relaxation and search for lower states of the perfect supercell, in the DFT code (144 atoms): 92 s on 8 vCPUs (AMD EPYC).", "PBEsol relaxation and search for lower states, in the DFT code (145 atoms): 136 s on 8 vCPUs (AMD EPYC).", "PBEsol saddle search and search for lower states, in the DFT code (145 atoms): 151 s on 8 vCPUs (AMD EPYC)."]}